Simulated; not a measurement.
{"formula": "Ni7Pt3", "space_group": "Pmm2", "property": "Bader charges", "method": {"name": "r²SCAN, with Bader's analysis of the density", "program": "our DFT code", "known_error": "In our tests on over 100 crystals, our DFT code's and VASP's mean charges of an element differed by 0.01 e in the median, and by about 0.3 e at most, in perchlorates, where our DFT code's match a calculation with all the electrons."}, "notes": ["Sites are numbered by element in the order of the structure's list, and are given only where an element's atoms differ by 0.05 e or more.", "A Bader charge is not an oxidation state: in a salt it's usually smaller, and in an alloy it also counts how the atoms share the space.", "Our own script averages the atoms' charges, and gives any maximum of the density on a bond between two like atoms of a non-metal or metalloid to those atoms.", "Electrons between the atoms, as in an electride, count as an atom's unless the density has a maximum there.", "The values leave out spin–orbit coupling.", "The remaining notes are on the crystal's structure and ground state.", "r²SCAN can give a metal moments that are too large, or that the real one lacks, and can choose the wrong order."], "values": {"mean_charges_e": {"Ni": 0.15, "Pt": -0.35}, "charges_of_unlike_sites_e": {"Ni1": 0.08, "Ni2": 0.02, "Ni3": 0.21, "Ni4": 0.44, "Ni5": 0.01, "Ni6": 0.06, "Ni7": 0.24, "Pt1": -0.31, "Pt2": -0.48, "Pt3": -0.26}, "mean_basin_volumes_Å3": {"Ni": 10.6, "Pt": 16.0}}, "structure": {"cell": {"a": 2.631, "b": 3.492, "c": 13.256}, "sites": [["Ni", "1a", 0, 0, 0], ["Ni", "1a", 0, 0, 0.1804], ["Ni", "1a", 0, 0, 0.3628], ["Ni", "1a", 0, 0, 0.5729], ["Ni", "1d", 0.5, 0.5, 0.0915], ["Ni", "1d", 0.5, 0.5, 0.2729], ["Ni", "1d", 0.5, 0.5, 0.9085], ["Pt", "1a", 0, 0, 0.806], ["Pt", "1d", 0.5, 0.5, 0.4666], ["Pt", "1d", 0.5, 0.5, 0.6781]], "relaxed_in": "r²SCAN", "starting_structure": "a calculated one from the Alexandria database"}, "ground_state": {"method": "r²SCAN", "program": "our DFT code", "energy_above_hull_meV_per_atom": 70, "magnetic_order": "ferromagnetic"}, "notes_on_the_results": {"notes": ["The remaining notes are on the crystal's structure and ground state.", "Another structure of this formula, one from Alexandria in space group C2/m, lies 65 meV per atom below the crystal."]}, "run_times": {"this_property": ["Our DFT code, r²SCAN single point with Bader charges (10 atoms, 704 k-points, spin-polarised): 2.5 min on 16 vCPUs (AMD EPYC)."]}}